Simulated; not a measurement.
{"formula": "PtTe2", "space_group": "P-3m1", "property": "electron–phonon coupling and superconductivity", "method": {"name": "Harmonic phonons and their coupling to the electrons by linear response in r²SCAN, without spin–orbit coupling, and then the isotropic Eliashberg equations, with an assumed μ* of 0.13, the conventional value (arXiv:cond-mat/9604124), which we take at the phonons' root mean square energy", "program": "dft", "known_error": "In our tests on 39 superconductors it gave 0.3 to 5.5 times the measured transition temperature, and typically 1.3 times, on 20 its λ was typically 1.5 times the value inferred from experiment, and a few metals that hardly superconduct, or don't, got transitions of up to 12 K."}, "notes": ["The mesh of phonons stands for a supercell 12 Å wide. The electrons' smearing of 0.4 eV, with which the phonons were calculated, can hide a weak charge-density wave. For the sums over the Fermi surface, the phonons and their coupling were interpolated onto a much denser mesh.", "Spin–orbit coupling is left out, which may matter with Pt.", "A transition temperature of zero means that none was found down to 0.1 K."], "caution": "Some of these results are doubtful; see the notes after them.", "structure": {"cell": {"a": 4.041, "c": 5.301}, "sites": [["Pt", "1a", 0, 0, 0], ["Te", "2d", "1/3", "2/3", 0.2569]], "relaxed_in": "r²SCAN+rVV10", "starting_structure": "a measured one from the Crystallography Open Database"}, "values": {"electron_phonon_coupling_lambda": 0.34, "lambda_by_the_element_that_moves": {"Pt": 0.11, "Te": 0.23}, "three_lowest_branches_share_of_lambda_percent": 49, "most_strongly_coupled_share_of_the_zone_that_gives_half_of_lambda_percent": 31, "superconducting_temperature_K": 0.0, "superconducting_temperature_at_other_mu_star_K": {"0.10": 0.15, "0.16": 0}, "superconducting_temperature_anisotropic_K": 0.0, "sommerfeld_coefficient_with_phonon_enhancement_mJ_per_K2_per_mol_of_formula_units": 3.5, "states_of_both_spins_at_fermi_level_per_eV_per_atom": 0.37, "plasma_energy_eV": 3.5, "root_mean_square_fermi_speed_1e6_m_per_s": 0.58, "coupling_weighted_logarithmic_mean_phonon_energy_meV": 11, "coupling_weighted_root_mean_square_phonon_energy_meV": 14, "lambda_times_mean_square_phonon_energy_meV2": 64, "phonon_energy_below_which_half_of_lambda_lies_meV": 14, "highest_phonon_energy_meV": 22}, "measured": ["Measured: plasma energy 3.43 eV (in the basal plane, at 10 K, from infrared reflectivity, on a single crystal).", "Measured: plasma energy 3.43 eV (in the basal plane, 10 K, Drude-Lorentz fit to infrared conductivity)."], "ground_state": {"method": "r²SCAN+rVV10", "program": "dft", "energy_above_hull_meV_per_atom": 0, "magnetic_order": "none"}, "notes_on_the_results": {"notes": ["The values aren't for the structure given, but for the one to which it relaxes again in r²SCAN without dispersion forces, where its volume is 4.3% larger and its cell's proportions change by 4%.", "With an eighth of the points on the mesh for the Fermi surface, λ comes out 3% lower. The full mesh's density of states is within 3% of the converged one. The phonons' own mesh wasn't refined. At q = (0.5, 0, 0) and q = (0.5, 0, 0.5) in the reciprocal axes of the cell that is given, where a distortion would double the primitive cell, the phonons are merely interpolated, so an instability there could be missed."]}, "run_times": {"this_property": ["r²SCAN single point (3 atoms, 144 k-points): 6 s on 4 vCPUs (AMD EPYC).", "r²SCAN relaxation (3 atoms, 486 k-points, 6 steps): 13 s on 4 vCPUs (AMD EPYC).", "r²SCAN relaxation (3 atoms, 3,468 k-points, 5 steps): 14 s on 16 vCPUs (AMD EPYC).", "r²SCAN DFPT electron–phonon coupling with its ground state, Boltzmann resistivity and Eliashberg equations (3 atoms, 486 k-points, 18-point q-mesh, 9,216-point fine k- and q-mesh): 12 min on 16 vCPUs (AMD EPYC).", "Together these used 3.3 vCPU-hours."]}}